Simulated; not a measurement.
{"film": "WSi2", "face": "tetragonal WSi₂(112)", "precursor": "WF6", "co_reactants": ["SiH3CH3"], "about": "A calculated cycle of thermal atomic layer deposition (ALD), in growth on one face of the film itself, so it says nothing of nucleation on another material. Its values are calculated, and use a measurement only where they say so. The precursor and the process may never have been tried, and volatility wasn't calculated. * marks an adsorbed species, (g) a gas and (s) a solid. Formulas show which atoms are joined, and no multiple bonds.", "caveat": "In rev-vdW-DF2's tests of this slab with Cl, CO and an adatom, a finer k-mesh than the energies' moved an energy of adsorption by up to 0.005 eV (0.3%), a wider cell (where the site was the same) by 0.04 eV (2.4%), and more held layers by 0.09 eV (5.5%), where the percentages are of those energies' mean size. Its outer atoms shift off their symmetric places, in patterns that lie within 0.02 eV a cell of one another. The film is taken to be this form of the crystal, though it may grow in another, or be amorphous.", "series": ["Thermal ALD on tetragonal WSi₂(112) with SiH3CH3, in which the metal's precursor changes", "Thermal ALD on tetragonal WSi₂(112) from WF6, in which the co-reactant changes", "Thermal ALD from WF6 and SiH3CH3, in which the film or its face changes"], "conditions": "WF6 at 10 Pa for 2 s, then SiH3CH3 at 100 Pa for 10 s, each followed by 5 s in vacuum.", "method": {"slab": "The slab was cut from the crystal at rev-vdW-DF2's lattice (a = 3.226, c = 7.858 Å), and is 8.4 Å thick, with its lowest 57% of atoms held and Si outermost. In rev-vdW-DF2 it had the lowest surface energy of 19 endings of 9 low-index faces that aren't polar, each in its smallest cell, at chemical potentials midway between those of the film's equilibria with its two neighbouring solids.", "dft": "Plane-wave PAW DFT in our DFT code. Each adsorbed fragment and each step was calculated alone on a slab about 11 to 14 Å wide. Learned potentials proposed poses and paths, and rev-vdW-DF2 gave the structures and the adsorbates' harmonic vibrations. r²SCAN+rVV10, optB88-vdW and RPBE are single points on those. optB88-vdW is close kin to rev-vdW-DF2, so their agreement shows little. RPBE has no dispersion, and can leave a molecule unbound on those structures, which acts as a false barrier to its landing, so its kinetics means little for bulky precursors.", "network": "The steps were listed by rule: the loss of each ligand, the scissions of small fragments, chosen transfers of H and of ligands, and the ways to volatile products. A step outside that list may be faster. A metal complex or silane that any of our cycles doses is taken only in the pose in which it lands, even where a step makes it on the face. Some have a form that is lower by 0.2 to about 2 eV, so such a step can be far too slow. No step here joins C* to C2*, which can matter. ", "rates": "Harmonic transition-state theory, on the adsorbates' own modes less a saddle's lowest, with those under 50 cm⁻¹ raised to that, and ideal gases with their full entropy. There's no tunnelling, and equivalent paths count once. Diffusion and a molecule's landing in its adsorbed state are assumed to have no barrier. An atom joins or leaves a solid, with no barrier, as a bare adatom. On a flat face a lone one usually lies well above the solid, so the last ligand may leave more easily at a real step or island. A metal atom can also do so with one of the face's O, as at a kink, and in a further run with one halogen. Either can give etching, which may or may not be real. Where DFT's layers of a compound film's own elements, or of Al or Zn, gather into islands, atoms also pass straight between those and the solids, which can speed etching as well as growth, though a step's values are a lone adatom's. Other atoms first have to leave theirs.", "simulation": "Our own mean-field rate equations, with 15 sites a nm² and nothing fitted to measurements, ran from the clean face for up to 100 cycles. Residues can go on building up for thousands, so even a growth that isn't marked as still changing may later fall, or stop. By-products never return, one with a metal, Si or B but no C or H leaves no faster than its vapour pressure in that functional allows (where it isn't also a reactant, and the calculated solids and 100 Pa of O2 can make it up; RPBE's is often many powers of ten above the others', and can give false etching), and the face keeps its structure. In a cycle, residues stay on top and block the face, and a solid that their chemical potentials favour is only noted. The precursor was also run by itself, on the steps that all its cycles on this face share, and once more with its metal's carbides, nitrides, oxides and phosphides free to grow and one atomic layer of the film within reach. Any carbon of its own can also become graphite, with no barrier, in a third such run, and in no other. In those three its own O, and its N except on a nitride, are crowded as its other fragments are. No other solid has a surface of its own, so the model can miss the growth of an oxide that ends a real window. The cycles ended sooner only where they repeated exactly, or were very slow to integrate. Any others are marked as still changing if their deposit varied by over 5% plus 0.005 atoms a nm² in the last 30, unless they swing. A swing's mean can depend on the time steps. The metal and each calculated compound of the film's two elements can grow, with no barrier to nucleation or to mixing, though a bare metal atom reaches a compound only through its pure solid, and one atomic layer of the earlier film can react in each cycle, or in the whole of a reactant's run by itself. Many windows rest on that depth. Si or B that nothing takes up stays adsorbed, so its dose limits itself by assumption. Bare foreign adatoms that are under 1e-20 a site name no solid, unless the face also holds islands of them, or bare carbon chains.", "crowding": "A fragment's binding weakens as in DFT's layers of it, or of one with the same two or more atoms other than H, and steeply beyond the densest, which a small cell can make too sharp for a large ligand. Any other, and NH3, is raised by the layer's spreading pressure times its van der Waals footprint, and if it's volatile by at most its binding. Any attraction in DFT's layers is left out, unless single atoms gather into islands. A gas with a calculated vapour pressure counts as volatile above 1e-4 Pa, a sharp switch that can itself start or stop the growth. Only this cycle's own layers lend their curves, so another cycle on this face may crowd the same fragment differently. A molecule that may lie on top of the layer takes almost no room, so one that evaporates slowly can pile up past a layer. A metal complex's saddle is raised as its reactants are, and any other by the mean of its two sides. There are no hydrogen bonds between unlike species, so NH3 and H2O are hindered too much. In 5678 of our rev-vdW-DF2 calculations of a fragment or a saddle in a layer of another, made after this rule was chosen, the mean rise was 0.52 eV, and 0.80 eV by this rule, whose mean error was 0.50 eV (77% of the rises' mean size). 40% of those layers were of O, CO, Cl or F, and 75% on pure metals. A full layer can jam, since a step's products need their whole size in it, which can give a false lack of growth. Growth can be very sensitive to those sizes: making one residue 7% smaller cut one cycle's a hundredfold, and giving fragments that differ only in H their own sizes, in place of one, moved some onsets by over 200 K, in several functionals alike. The model also assumes that H crowds only H, that bare metal atoms crowd only each other, that a co-reactant's own O, N, halogen, Si, B, Al or Zn species crowd only each other (but for O beside a halide or oxide precursor), and that all the rest crowd each other. In DFT's layers those groups do crowd each other. The assumption stands in for a real layer's defects and for reactions on top of it, so the groups' amounts can add up to more than a real face holds. One further run has a single group."}, "checks_against_measurements": ["This model missed our pass mark against published processes (70% of each outcome right, and temperatures within 50 K, better than guessing their median and 75% in order). So did an earlier version, whose cases guided its changes. It ran at its own doses, on flat faces, and is fitted to no case, but wasn't built blind to any. Growth counted, self-limited or not, at any temperature that the paper tried, unless one foreign solid stayed favoured. The figures are rev-vdW-DF2's. Its new cases are too few for a pass. Of 6 processes that grew the metal, it grew it in 3, but all of those are just old cases with one more dose. In 6 that grew an oxide or a nitride, it grew no metal, but nothing else either. For 7 precursors, its temperatures of decomposition were a mean 219 K from the published ones (42% of the absolute temperature; +162 K with its sign), or 120 K (23%; +40 K) if their carbon can become graphite, against 85 K for guessing their median. Many of the published ones are only upper bounds, and one is disputed. On the old cases, which are no test of the changes, it grew the metal in 19 of the 24 that did (RPBE in 4, and rev-vdW-DF2 in 2 if every adsorbate crowds every other), and wrongly in 3 of the 11 that didn't. It was off by 78 K (16%; +58 K) in 18 lowest reported temperatures of growth, against 47 K for guessing, and by 267 K (50%; +255 K) in 8 of decomposition, or 126 K (24%; +37 K) with graphite, against 86 K. Temperatures outside 50 to 650 °C count as those ends, and without graphite 9 of the 15 precursors didn't decompose below 650 °C. Most of the processes that grew the metal burn the ligands of Ru, Rh or Ir, and none confirms the model's growth from a chloride, or of a silicide or an aluminide.", "Every one was too far uphill in every method, so the methods' spread doesn't show this error. VASP repeated three of them in all but RPBE, and was a further 0.05 to 0.36 eV uphill (2% to 13% of the error). In rev-vdW-DF2, 93 differences between them of over 0.3 eV (5.1 on average) were 15% off, and 95% had the right sign. So rev-vdW-DF2 missed our pass mark (0.5 eV and 15%). For 3 that burn two precursors' ligands, the mean absolute error was 5.53 eV (8.9% of the mean size) in rev-vdW-DF2, 4.46 (7.1%) in r²SCAN+rVV10, 5.67 (9.1%) in optB88-vdW and 4.88 (7.8%) in RPBE. So rev-vdW-DF2 missed our pass mark (the same).", "Against 15 barriers of small molecules on Ru, Rh, Ir and NiAl, derived from measurements (three are those of functionals that match molecular beams, one of them RPBE), the mean absolute error was 0.41 eV (46% of the mean size) in rev-vdW-DF2, 0.50 (55%) in r²SCAN+rVV10, 0.35 (39%) in optB88-vdW and 0.16 (18%) in RPBE. On average rev-vdW-DF2 put the 7 from the gas 0.56 eV (77%) too low, the 5 splittings on the surface 0.29 eV (31%) too low and the 3 recombinations 0.28 eV (22%) too high. In rev-vdW-DF2, 29 differences between them of over 0.2 eV (0.87 on average) were 58% off, and 86% had the right sign. So rev-vdW-DF2 missed our pass mark (0.2 eV and 25%, with differences under 50% off and 85% right in sign). RPBE met it. Trends between faces are barely tested. No measured case had a halogen, a precursor or a large ligand, or was on Mo or a silicide.", "Against 9 binding energies of H, O and small molecules on Ru, Rh and Ir, derived from measurements, the mean absolute error was 0.33 eV (29% of the mean size) in rev-vdW-DF2, 0.49 (43%) in r²SCAN+rVV10, 0.33 (29%) in optB88-vdW and 0.29 (25%) in RPBE. In rev-vdW-DF2, all of them were too strong. RPBE's error is mostly that of NH₃ and two alkanes, which it binds too weakly or not at all. In rev-vdW-DF2, 7 differences between them of over 0.2 eV (0.61 on average) were 25% off, and 100% had the right sign. So rev-vdW-DF2 missed our pass mark (0.2 eV and 25%, with differences under 50% off and 85% right in sign). Trends between faces are barely tested. No measured case had a halogen, a precursor or a large ligand, or was on Mo or a compound."], "this_network": {"fragments": 50, "steps": {"with a saddle": 68, "with no saddle on their lowest proposed path": 4, "with an estimated top": 3, "dropped, since a fragment of theirs falls apart by itself": 1}, "layers": 12}, "how_steps_are_given": "Each functional's list is the reaction energy and the barrier (electronic, in eV), and log10 of the rate constant per second at 200, 300 and 400 °C. All are for the bare face, and count from reactants that lie apart, so crowding changes them. A rate is the constant times each reactant's coverage, and a landing's is for one site at its dose's pressure. The bonds and the prefactor are rev-vdW-DF2's, and the prefactor goes with the electronic barrier at 300 °C. The lists of fastest steps rank only scissions, chosen transfers and desorption, and not additions or most other reverse steps, which may be faster.", "cycle": {"simulation": "rev-vdW-DF2's at 350 °C", "outcome": "self-limited growth; a dose converts or removes nearly all of the main solid within reach, so the amounts may depend on that assumed depth", "its last cycle's balance for each W atom, to two figures, without traces but with side reactions, which an endless supply of gas can make huge": "WF6(g) + 3.9 SiH3CH3(g) → WSi2(s) + SiF4(g) + 0.18 SiHF3(g) + 0.18 C2H4(g) + 0.6 SiF2(g) + 0.57 C2H2(g) + 7 H2(g) + 2.3 CH3(g)", "route": "One closed route along that cycle's net flows, for one unit of WSi2. Others run beside it, so its net reaction needn't be the balance.", "net": {"reaction": "WF6(g) + 7/2 SiH3CH3(g) → WSi2(s) + 3/2 SiF4(g) + 21/4 H2(g) + 7/2 CH3(g)", "electronic energy, and free energy at 200, 300 and 400 °C with each gas at 1 bar, in eV": {"rev-vdW-DF2": [1.43, -2.33, -3.0, -3.68], "r²SCAN+rVV10": [0.58, -3.18, -3.85, -4.53], "optB88-vdW": [1.86, -1.9, -2.57, -3.25], "RPBE": [1.78, -1.98, -2.65, -3.33]}, "agreement": "The functionals agree on the sign at 300 °C, where they differ by up to 1.28 eV, or 42% of its mean size.", "by_other_methods": {"about": "Enthalpy at 298 K, partly from measurement. The gases and the solid's free atoms are in each method, in Gaussians, with rev-vdW-DF2's vibrations. The atoms condense by their elements' measured enthalpies of sublimation (CRC Handbook, 2000), and a compound forms from its elements in rev-vdW-DF2. It has no spin–orbit coupling, whose lowering of a heavy atom would put deposition further downhill. No rate or simulation uses it. Against the tabulated enthalpies of 12 reductions of gaseous halides and oxides by H₂, the mean absolute error was 0.46 eV (20% of the mean size) in ωB97M-V, 0.55 (23%) in ωB97M(2) and 0.35 (15%) in CCSD(T). So ωB97M-V missed our pass mark (0.5 eV and 15%). On the 26 reactions by which the slabs' methods were checked, the mean absolute error was 0.72 eV (21% of the mean size) in ωB97M-V, 0.85 (25%) in ωB97M(2) and 0.32 (9.4%) in CCSD(T). On the 3 that burn ligands, the mean absolute error was 1.68 eV (2.7% of the mean size) in ωB97M-V, 1.68 (2.7%) in ωB97M(2) and 0.32 (2.1%) in CCSD(T) (on the 1 that gave a value). No scored case had Rh or Ir.", "enthalpy_at_25_°C_eV": {"CCSD(T)": -0.71, "ωB97M-V": -0.04, "ωB97M(2)": 0.38}}}, "doses": [{"dose": "WF6", "sum": "WF6(g) + 3/2 Si* → W(s) + 3/2 SiF4(g)", "steps": [{"step": "WF6(g) → WF6*", "rev-vdW-DF2": [-0.97, 0.0, 3.7, 3.6, 3.6], "r²SCAN+rVV10": [-1.44, 0.0, 3.7, 3.6, 3.6], "optB88-vdW": [-1.13, 0.0, 3.7, 3.6, 3.6], "RPBE": [-0.26, 0.0, 3.7, 3.4, 3.3]}, {"step": "WF6* → WF5* + F*", "rev-vdW-DF2": [-1.27, 0.08, 10.7, 10.9, 11.0], "r²SCAN+rVV10": [-1.25, 0.08, 10.7, 10.9, 11.0], "optB88-vdW": [-1.22, 0.11, 10.4, 10.6, 10.8], "RPBE": [-1.07, 0.29, 8.6, 9.1, 9.5], "bonds_at_the_saddle": "W–F 2.27 Å", "log10_prefactor": 11.6}, {"step": "WF5* → WF4* + F*", "note": "In DFT further bonds parted beyond its top.", "rev-vdW-DF2": [-0.78, 0.06, 12.2, 12.3, 12.4], "r²SCAN+rVV10": [-0.75, 0.11, 11.7, 11.9, 12.0], "optB88-vdW": [-0.77, 0.06, 12.2, 12.3, 12.4], "RPBE": [-0.89, 0.11, 11.7, 11.9, 12.0], "bonds_at_the_saddle": "W–F 2.63 Å", "log10_prefactor": 12.8}, {"step": "WF4* → WF3* + F*", "note": "Its lowest proposed path had no saddle. Any further barrier is the height of a pose on that path over the lowest one.", "rev-vdW-DF2": [-1.21, 0.0, 13.0, 13.1, 13.1], "r²SCAN+rVV10": [-1.41, 0.0, 13.0, 13.1, 13.1], "optB88-vdW": [-1.09, 0.0, 13.0, 13.1, 13.1], "RPBE": [-1.09, 0.0, 13.0, 13.1, 13.1], "log10_prefactor": 13.1}, {"step": "WF3* → WF2* + F*", "note": "In DFT further bonds parted beyond its top.", "rev-vdW-DF2": [-1.34, 0.03, 12.5, 12.5, 12.6], "r²SCAN+rVV10": [-1.37, 0.07, 12.1, 12.2, 12.3], "optB88-vdW": [-1.34, 0.02, 12.6, 12.6, 12.7], "RPBE": [-1.55, 0.0, 12.8, 12.8, 12.8], "bonds_at_the_saddle": "W–F 2.59 Å", "log10_prefactor": 12.8}, {"step": "WF2* → WF* + F*", "rev-vdW-DF2": [-1.3, 0.04, 11.9, 12.0, 12.0], "r²SCAN+rVV10": [-1.45, 0.03, 11.9, 12.0, 12.0], "optB88-vdW": [-1.3, 0.04, 11.8, 11.9, 12.0], "RPBE": [-1.38, 0.05, 11.8, 11.9, 11.9], "bonds_at_the_saddle": "W–F 2.00 Å", "log10_prefactor": 12.3}, {"step": "WF* → W* + F*", "rev-vdW-DF2": [0.49, 1.04, 1.4, 3.3, 4.7], "r²SCAN+rVV10": [0.5, 1.09, 0.9, 2.9, 4.3], "optB88-vdW": [0.48, 1.05, 1.3, 3.3, 4.6], "RPBE": [0.56, 1.16, 0.1, 2.3, 3.8], "bonds_at_the_saddle": "W–F 2.10 Å", "log10_prefactor": 12.5}, {"step": "Si* + F* → SiF*", "times": "3/2", "rev-vdW-DF2": [0.64, 1.33, -1.2, 1.3, 3.0], "r²SCAN+rVV10": [0.6, 1.56, -3.6, -0.7, 1.3], "optB88-vdW": [0.65, 1.32, -1.2, 1.3, 3.0], "RPBE": [0.67, 1.4, -2.0, 0.6, 2.4], "bonds_at_the_saddle": "F–Si 1.79 Å", "log10_prefactor": 12.9}, {"step": "SiF* + F* → SiF2*", "times": "3/2", "rev-vdW-DF2": [0.1, 0.81, 3.7, 5.2, 6.3], "r²SCAN+rVV10": [0.14, 0.86, 3.1, 4.7, 5.8], "optB88-vdW": [0.0, 0.8, 3.8, 5.3, 6.3], "RPBE": [0.16, 0.96, 2.0, 3.8, 5.1], "bonds_at_the_saddle": "Si–F 1.72 Å", "log10_prefactor": 12.3}, {"step": "SiF2* + F* → SiF3*", "times": "3/2", "rev-vdW-DF2": [0.06, 0.45, 7.5, 8.4, 9.0], "r²SCAN+rVV10": [0.14, 0.52, 6.7, 7.7, 8.4], "optB88-vdW": [0.01, 0.47, 7.3, 8.2, 8.8], "RPBE": [-0.12, 0.56, 6.4, 7.4, 8.1], "bonds_at_the_saddle": "Si–F 1.70 Å", "log10_prefactor": 12.3}, {"step": "SiF3* + F* → SiF4*", "times": "3/2", "note": "Its top is the highest of several saddles.", "rev-vdW-DF2": [1.05, -8.7, -5.1, -2.6], "r²SCAN+rVV10": [1.12, -10.2, -6.3, -3.6], "optB88-vdW": [1.05, 1.95, -8.7, -5.1, -2.6], "RPBE": [1.0, 2.32, -12.6, -8.4, -5.4], "bonds_at_the_saddle": "Si–F 1.84 Å", "log10_prefactor": 12.0}, {"step": "SiF4* → SiF4(g)", "times": "3/2", "rev-vdW-DF2": [0.21, 0.21, 13.0, 13.1, 13.1], "r²SCAN+rVV10": [0.26, 0.26, 12.5, 12.8, 13.0], "optB88-vdW": [0.29, 0.29, 12.3, 12.6, 12.8], "RPBE": [-0.08, 0.0, 13.0, 13.1, 13.1], "log10_prefactor": 15.0}, {"step": "W* → W(s)", "reaction_energy_eV": {"rev-vdW-DF2": -1.45, "r²SCAN+rVV10": -1.53, "optB88-vdW": -1.44, "RPBE": -1.31}}]}, {"dose": "SiH3CH3", "sum": "W(s) + 7/2 SiH3CH3(g) → WSi2(s) + 21/4 H2(g) + 7/2 CH3(g) + 3/2 Si*", "steps": [{"step": "SiH3CH3(g) → SiH3CH3*", "times": "7/2", "rev-vdW-DF2": [-0.31, 0.0, 5.1, 5.0, 5.0], "r²SCAN+rVV10": [-0.32, 0.0, 5.1, 5.0, 5.0], "optB88-vdW": [-0.38, 0.0, 5.1, 5.0, 5.0], "RPBE": [0.15, 0.15, 1.4, 1.9, 2.3]}, {"step": "SiH3CH3* → SiH2CH3* + H*", "times": "7/2", "rev-vdW-DF2": [-1.17, 0.33, 8.8, 9.3, 9.6], "r²SCAN+rVV10": [-1.35, 0.34, 8.8, 9.2, 9.5], "optB88-vdW": [-1.15, 0.42, 7.9, 8.5, 8.9], "RPBE": [-1.19, 0.47, 7.3, 8.0, 8.5], "bonds_at_the_saddle": "Si–H 1.67 Å", "log10_prefactor": 12.2}, {"step": "SiH2CH3* → SiHCH3* + H*", "times": "7/2", "rev-vdW-DF2": [-0.41, 0.22, 9.5, 9.8, 10.1], "r²SCAN+rVV10": [-0.54, 0.14, 10.4, 10.6, 10.8], "optB88-vdW": [-0.32, 0.35, 8.1, 8.7, 9.1], "RPBE": [-0.21, 0.46, 7.0, 7.8, 8.3], "bonds_at_the_saddle": "Si–H 2.00 Å", "log10_prefactor": 11.8}, {"step": "SiHCH3* → SiCH3* + H*", "times": "7/2", "rev-vdW-DF2": [-0.24, 7.9, 8.8, 9.4], "r²SCAN+rVV10": [-0.3, 0.58, 7.2, 8.2, 8.9], "optB88-vdW": [-0.22, 0.56, 7.4, 8.4, 9.1], "RPBE": [-0.31, 0.53, 7.7, 8.6, 9.3], "bonds_at_the_saddle": "Si–H 2.03 Å", "log10_prefactor": 13.3}, {"step": "SiCH3* → CH3* + Si*", "times": "7/2", "rev-vdW-DF2": [-0.43, 1.08, 1.8, 3.8, 5.1], "r²SCAN+rVV10": [-0.38, 1.18, 0.7, 2.9, 4.4], "optB88-vdW": [-0.36, 1.18, 0.8, 2.9, 4.4], "RPBE": [-0.43, 1.13, 1.3, 3.4, 4.8], "bonds_at_the_saddle": "C–Si 2.09 Å", "log10_prefactor": 13.3}, {"step": "CH3* → CH3(g)", "times": "7/2", "rev-vdW-DF2": [2.9, 2.9, -13.3, -8.2, -4.7], "r²SCAN+rVV10": [2.87, 2.87, -13.0, -7.9, -4.4], "optB88-vdW": [2.87, 2.87, -13.1, -8.0, -4.5], "RPBE": [2.54, 2.54, -9.5, -5.1, -2.0], "log10_prefactor": 17.3}, {"step": "1/2 W(s) + Si* → 1/2 WSi2(s)", "times": "2", "reaction_energy_eV": {"rev-vdW-DF2": -0.52, "r²SCAN+rVV10": -0.62, "optB88-vdW": -0.48}}, {"step": "2 H* → H2*", "times": "21/4", "rev-vdW-DF2": [1.08, 1.73, -4.5, -1.4, 0.8], "r²SCAN+rVV10": [1.31, 1.92, -6.5, -3.0, -0.6], "optB88-vdW": [1.08, 1.8, -5.2, -2.0, 0.3], "RPBE": [1.06, 1.8, -5.1, -1.9, 0.3], "bonds_at_the_saddle": "H–H 0.95 Å", "log10_prefactor": 13.8}, {"step": "H2* → H2(g)", "times": "21/4", "rev-vdW-DF2": [0.06, 0.06, 11.3, 11.2, 11.2], "r²SCAN+rVV10": [0.06, 0.06, 11.4, 11.3, 11.2], "optB88-vdW": [0.08, 0.08, 11.1, 11.1, 11.1], "RPBE": [-0.02, 0.0, 12.2, 12.0, 11.8], "log10_prefactor": 11.8}]}]}, "competing_reactions": {"fastest_steps_of_each_reactant_and_ligand": {"WF6*": [{"step": "WF6* → WF5* + F*", "values": "as above"}, {"step": "WF6* → WF6(g)", "rev-vdW-DF2": [0.97, 0.97, 5.4, 7.1, 8.2], "r²SCAN+rVV10": [1.44, 1.44, 0.4, 3.0, 4.7], "optB88-vdW": [1.13, 1.13, 3.7, 5.7, 7.0], "RPBE": [0.26, 0.26, 13.0, 13.1, 13.1], "log10_prefactor": 15.6}, {"step": "WF6* + SiH3* → WF5* + SiH3F*", "note": "Its top isn't a converged saddle, but is held where a learned potential's was.", "rev-vdW-DF2": [-0.06, 5.8, 6.7, 7.4], "r²SCAN+rVV10": [0.14, 0.62, 4.7, 5.8, 6.6], "optB88-vdW": [-0.02, 0.63, 4.6, 5.8, 6.6], "RPBE": [0.17, 0.69, 4.0, 5.2, 6.1], "log10_prefactor": 11.3}], "SiH3CH3*": [{"step": "SiH3CH3* → SiH3CH3(g)", "rev-vdW-DF2": [0.31, 0.31, 11.8, 12.2, 12.4], "r²SCAN+rVV10": [0.32, 0.32, 11.7, 12.1, 12.4], "optB88-vdW": [0.38, 0.38, 11.1, 11.6, 11.9], "RPBE": [-0.15, 0.0, 13.0, 13.1, 13.1], "log10_prefactor": 14.9}, {"step": "SiH3CH3* → SiH2CH3* + H*", "values": "as above"}, {"step": "SiH3CH3* → SiH3* + CH3*", "rev-vdW-DF2": [-1.2, 1.21, -1.5, 0.7, 2.2], "r²SCAN+rVV10": [-1.36, 1.19, -1.2, 0.9, 2.4], "optB88-vdW": [-1.17, 1.32, -2.7, -0.3, 1.4], "RPBE": [-1.19, 1.45, -4.0, -1.4, 0.4], "bonds_at_the_saddle": "C–Si 2.21 Å", "log10_prefactor": 11.3}]}, "the_precursor_alone": {"about": "One dose and purge of the precursor on the clean face at 400 °C, in rev-vdW-DF2's simulation.", "gases_given_off_less_taken_up_per_nm2": {"WF6(g)": -7.7, "SiF4(g)": 5.5, "SiF2(g)": 4.5, "WF5(g)": 0.24}, "left_on_each_nm2": {"F*": 14}, "one_of_its_routes": "WF6(g) → W(s) + 6 F*", "steps": [{"step": "WF6(g) → WF6*", "values": "as above"}, {"step": "WF6* → WF5* + F*", "values": "as above"}, {"step": "WF5* → WF4* + F*", "values": "as above"}, {"step": "WF4* → WF3* + F*", "values": "as above"}, {"step": "WF3* → WF2* + F*", "values": "as above"}, {"step": "WF2* → WF* + F*", "values": "as above"}, {"step": "WF* → W* + F*", "values": "as above"}, {"step": "W* → W(s)", "values": "as above"}]}, "by_thermodynamics": {"about": "Each reactant's most favourable overall reaction by itself or with the film, whatever its rate, among the calculated solids and this network's gases, by rev-vdW-DF2's free energy at 300 °C.", "WF6": {"reaction": "3/4 WSi2(s) + WF6(g) → 7/4 W(s) + 3/2 SiF4(g)", "electronic energy, and free energy at 200, 300 and 400 °C with each gas at 1 bar, in eV": {"rev-vdW-DF2": [-3.95, -4.28, -4.35, -4.42], "r²SCAN+rVV10": [-4.36, -4.69, -4.76, -4.83], "optB88-vdW": [-4.1, -4.43, -4.5, -4.57], "RPBE": [-3.77, -4.1, -4.17, -4.24]}, "agreement": "The functionals agree on the sign at 300 °C, where they differ by up to 0.59 eV, or 13% of its mean size."}, "SiH3CH3": {"reaction": "SiH3CH3(g) → SiC(s) + 3 H2(g)", "electronic energy, and free energy at 200, 300 and 400 °C with each gas at 1 bar, in eV": {"rev-vdW-DF2": [-0.01, -1.2, -1.38, -1.57], "r²SCAN+rVV10": [0.08, -1.11, -1.29, -1.48], "optB88-vdW": [0.03, -1.17, -1.35, -1.53], "RPBE": [0.6, -0.59, -0.77, -0.96]}, "agreement": "The functionals agree on the sign at 300 °C, where they differ by up to 0.61 eV, or 51% of its mean size."}}, "decomposition_in_the_gas": {"method": "Single points in Gaussian bases in our DFT code, on PBE0-D3(BJ) structures, for the single steps that a search with the learned potential OrbMol-v2 found likeliest. Saddles have transition-state theory's rates, and bonds that break without one a ceiling, from rejoining at every collision. The rates are for 10 Pa of the vapour in 100 Pa of N2, and are forward ones alone, so less is lost where the products rejoin. Surfaces, chains and routes of several steps aren't counted, and can be far faster. Against 5 measured rates of silanes' and aluminium alkyls' eliminations at high pressure, the rates were off by a mean factor of 18.1 in ωB97M-V, 19.8 in PBE0-D3(BJ) and 86.0 in r²SCAN-D4. As free-energy barriers, in ωB97M-V, 8 differences between them of over 0.2 eV (0.68 on average) were 29% off, and 100% had the right sign. So ωB97M-V missed our pass mark (tenfold, with differences under 50% off and 85% right in sign). No transition metal's rate was checked, nor the slowing at low pressure. These rates aren't in the simulation.", "WF6": {"fastest_at_400_°C": "WF6 → WF5 + F", "log10 of a ceiling on the calculated channels' forward rate per second at 200, 300 and 400 °C": {"ωB97M-V": [-33.5, -24.4, -18.0], "PBE0-D3(BJ)": [-33.9, -24.7, -18.2], "r²SCAN-D4": [-38.8, -28.7, -21.6], "ωB97M(2)": [-34.9, -25.5, -18.9], "CCSD(T)": [-35.2, -25.7, -19.1]}}, "SiH3CH3": {"fastest_at_400_°C": "SiH3CH3 → SiHCH3 + H2", "doubts": ["This molecule is one of the check's. At 915 °C and high pressure, ωB97M-V's rate for single molecules is 1.8 times too slow."], "log10 of the calculated channels' forward rate per second at 200, 300 and 400 °C": {"ωB97M-V": [-14.1, -9.2, -5.7], "PBE0-D3(BJ)": [-12.9, -8.2, -4.9], "r²SCAN-D4": [-12.6, -7.9, -4.7], "ωB97M(2)": [-15.1, -10.0, -6.4], "CCSD(T)": [-14.6, -9.5, -6.0]}}}}, "simulated_growth": {"about": "Simulated every 25 °C. Growth is the metal's atoms a nm² in the last cycle, and counts from 0.15. It's unlimited, as in chemical vapour deposition, if it's over 30 or if a dose of the precursor by itself still deposits over a quarter as much after 200 to 1,900 s of it, on the shared steps, which lack any traps or routes that this cycle's add. That deposit may then still be changing, by tenfold or more. What one reactant deposits otherwise is named at about that share, and etching is a net loss of the metal. Such rates assume an endless supply of gas. Self-limited growth needn't be saturated, since the cycle may clear the residues that stop a reactant by itself. A window is where growth is self-limited, the metal's share of the deposit is within 9 at.% of the film's, the precursor doesn't go on depositing with its residues, and no foreign solid is named. One is named only if it's favoured at the end of every dose (in unlimited growth, of the precursor's), among the elements and the incomplete set of compounds, nearly all binary, that were calculated. The face also has to hold over one atom a nm² of each of its foreign elements, even if only in whole ligands, so a solid may be favoured within a window too. Of several, the one that gains most for each of its atoms is named, though another may be more stable. All four functionals put every checked deposition from a halide, a carbonyl or RuO4 too far uphill, by about half of its enthalpy's mean size, so a lack of growth, or etching, may be false even where they agree.", "doubt": "At 175 °C in rev-vdW-DF2, where no growth is given, W starts to deposit within 200 more cycles, though perhaps not as the pure film. A functional was run so long at one temperature at most, so growth may start late at others too. In rev-vdW-DF2 at 300 to 400 °C a dose converts or removes nearly all of the main solid in the one layer within reach, so with a deeper reach it might go on. Near or below the simulated amounts of CHC*, F* and Si*, DFT's layers rebuild the face or react, so their saturation is unsure, and a real face may go on reacting. Whether rev-vdW-DF2 has a window rests on which adsorbates are assumed to crowd each other.", "rev-vdW-DF2": {"outcomes": {"50 to 75 °C": "no growth of WSi2", "100 °C": "no growth of WSi2, with solid WC favoured", "125 °C": "no growth of WSi2", "150 °C": "no growth of WSi2, with solid C favoured", "175 °C": "no growth of WSi2", "200 °C": "self-limited growth, off the film's composition, with solid C favoured", "225 to 250 °C": "self-limited growth, off the film's composition", "275 °C": "self-limited growth, off the film's composition, with solid C favoured", "300 °C": "self-limited growth, off the film's composition; a dose converts or removes nearly all of the main solid within reach, so the amounts may depend on that assumed depth", "325 to 375 °C": "self-limited growth; a dose converts or removes nearly all of the main solid within reach, so the amounts may depend on that assumed depth", "400 to 500 °C": "self-limited growth, with solid C favoured; a dose converts or removes nearly all of the main solid within reach, so the amounts may depend on that assumed depth", "525 to 650 °C": "self-limited growth; a dose converts or removes nearly all of the main solid within reach, so the amounts may depend on that assumed depth"}, "°C": [100, 150, 200, 250, 300, 350, 400], "W in a cycle": [0.0091, 0.025, 0.43, 1.2, 6.0, 14, 12], "Si in a cycle": [-0.013, -0.029, 0, 0, 5.2, 29, 25], "W from the precursor alone": [0.0092, 0.019, 0.029, 0.0075, 0, 0, -0.0064], "still_changing_in_the_last_cycle": "125 and 175 °C", "earlier_cycles_that_did_grow_where_the_last_doesn't,_if_ten_or_more": {"175 °C": 15}, "at_175_°C_where_the_cycles_give_no_growth": {"left_on_each_nm2": {"F*": 12, "H*": 9.6, "SiF3*": 4.1, "SiF2CH3*": 0.67}, "W in a cycle, as the mean of the last 20 of 200 more": 0.15, "most_limiting_step": "SiF2CH3* + F* → SiF3CH3*, in the dose and purge of SiH3CH3. Its barrier on the bare face is 1.80 eV. Made ten times faster both ways, it raises the growth a few cycles later from 0.096 to 0.34, the most of 18 tried that pile up no residue. Over the last 20 of 200 more cycles the mean growth is 0.41 with that haste, and 0.15 without."}}, "r²SCAN+rVV10": {"outcomes": {"50 to 200 °C": "no growth of WSi2", "225 to 325 °C": "self-limited growth, off the film's composition", "350 °C": "self-limited growth, off the film's composition; a dose converts or removes nearly all of the main solid within reach, so the amounts may depend on that assumed depth", "375 to 475 °C": "self-limited growth; a dose converts or removes nearly all of the main solid within reach, so the amounts may depend on that assumed depth", "500 to 575 °C": "self-limited growth, with solid C favoured; a dose converts or removes nearly all of the main solid within reach, so the amounts may depend on that assumed depth", "600 to 650 °C": "self-limited growth; a dose converts or removes nearly all of the main solid within reach, so the amounts may depend on that assumed depth"}, "°C": [100, 150, 200, 250, 300, 350, 400], "W in a cycle": [0, 0.0066, 0.03, 0.47, 1.8, 7.1, 17], "Si in a cycle": [0, -0.0077, -0.036, 0, 0, 8.9, 34], "W from the precursor alone": [0.013, 0, 0.0054, 0.021, 0, 0, 0], "still_changing_in_the_last_cycle": "150 °C", "earlier_cycles_that_did_grow_where_the_last_doesn't,_if_ten_or_more": {"100 °C": 11}, "at_200_°C_where_the_cycles_give_no_growth": {"left_on_each_nm2": {"F*": 17, "H*": 9.4, "SiF3*": 4.9}, "most_limiting_step": "SiF3* + F* → SiF4*, in the dose and purge of SiH3CH3. Made ten times faster both ways, it raises the growth a few cycles later from 0.03 to 0.083, the most of 21 tried that pile up no residue. Over the last 20 of 200 more cycles the mean growth is 0.12 with that haste, and 0.044 without."}}, "optB88-vdW": {"outcomes": {"50 to 75 °C": "no growth of WSi2", "100 to 125 °C": "no growth of WSi2, with solid WC favoured", "150 to 175 °C": "no growth of WSi2", "200 to 225 °C": "self-limited growth, off the film's composition, with solid WC favoured", "250 °C": "self-limited growth, off the film's composition, with solid C favoured", "275 to 300 °C": "self-limited growth, off the film's composition", "325 to 650 °C": "self-limited growth; a dose converts or removes nearly all of the main solid within reach, so the amounts may depend on that assumed depth"}, "°C": [100, 150, 200, 250, 300, 350, 400], "W in a cycle": [0, 0.016, 0.17, 1.6, 5.2, 12, 13], "Si in a cycle": [0, -0.027, 0, 0, 1.6, 25, 26], "W from the precursor alone": [0.013, 0, 0, 0.0078, 0, 0, 0], "still_changing_in_the_last_cycle": "75 and 175 to 200 °C", "at_175_°C_where_the_cycles_give_no_growth": {"left_on_each_nm2": {"F*": 17, "H*": 5.1, "SiF3*": 4.7, "SiF2CH3*": 0.22}, "most_limiting_step": "SiF2CH3* + F* → SiF3CH3*, in the dose and purge of SiH3CH3. Its barrier on the bare face is 1.86 eV. Made ten times faster both ways, it raises the growth a few cycles later from 0.012 to 0.042, the most of 19 tried that pile up no residue. Over the last 20 of 200 more cycles the mean growth is 0.13 with that haste, and 0.026 without."}}, "RPBE": {"outcomes": {"50 to 375 °C": "no growth of WSi2", "400 to 575 °C": "self-limited growth, off the film's composition", "600 to 625 °C": "self-limited growth, off the film's composition; a dose converts or removes nearly all of the main solid within reach, so the amounts may depend on that assumed depth", "650 °C": "self-limited growth; a dose converts or removes nearly all of the main solid within reach, so the amounts may depend on that assumed depth"}, "°C": [100, 150, 200, 250, 300, 350, 400], "W in a cycle": [0, 0, 0, 0.016, 0.051, 0.068, 0.2], "Si in a cycle": [0, 0, -0.0089, -0.039, -0.097, 0, 0], "W from the precursor alone": [0, 0, 0, 0.011, 0, 0, 0], "still_changing_in_the_last_cycle": "325 °C", "earlier_cycles_that_did_grow_where_the_last_doesn't,_if_ten_or_more": {"375 °C": 44}, "at_375_°C_where_the_cycles_give_no_growth": {"left_on_each_nm2": {"F*": 4.2, "H*": 0.72}, "most_limiting_step": "SiH3CH3* → SiH2CH3* + H*, in the dose and purge of SiH3CH3. Its barrier on the bare face is 0.47 eV. Made ten times faster both ways, it raises the growth a few cycles later from 0.12 to 0.25, the most of 27 tried that pile up no residue. Over the last 20 of 200 more cycles the mean growth is 0.45 with that haste, and 0.12 without."}}, "rev-vdW-DF2, if every adsorbate crowds every other": {"50 to 475 °C": "no growth of WSi2", "500 to 650 °C": "etching"}, "rev-vdW-DF2, if a metal atom can join or leave the film with one halogen, as at a kink": {"50 to 75 °C": "no growth of WSi2", "100 °C": "no growth of WSi2, with solid WC favoured", "125 °C": "no growth of WSi2", "150 °C": "no growth of WSi2, with solid C favoured", "175 °C": "no growth of WSi2", "200 °C": "self-limited growth, off the film's composition, with solid C favoured", "225 to 250 °C": "self-limited growth, off the film's composition", "275 °C": "self-limited growth, off the film's composition, with solid C favoured", "300 °C": "self-limited growth, off the film's composition; a dose converts or removes nearly all of the main solid within reach, so the amounts may depend on that assumed depth", "325 to 375 °C": "self-limited growth; a dose converts or removes nearly all of the main solid within reach, so the amounts may depend on that assumed depth", "400 to 500 °C": "self-limited growth, with solid C favoured; a dose converts or removes nearly all of the main solid within reach, so the amounts may depend on that assumed depth", "525 to 650 °C": "self-limited growth; a dose converts or removes nearly all of the main solid within reach, so the amounts may depend on that assumed depth"}}, "one_simulated_cycle": {"about": "Cycle 6 of rev-vdW-DF2's simulation at 350 °C, on each nm². Only the largest amounts are given.", "doses": [{"dose": "WF6", "gases_given_off_less_taken_up": {"SiF4(g)": 15, "WF6(g)": -14, "SiF2(g)": 4.7, "SiHF3(g)": 2.4, "C2H2(g)": 1.6, "H2(g)": 0.52, "CH3(g)": 0.25}, "left_after_its_purge": {"F*": 8.9, "H*": 0.48, "SiF3*": 0.2}, "change_in_solids": {"W(s)": 19, "WSi2(s)": -5.0}}, {"dose": "SiH3CH3", "gases_given_off_less_taken_up": {"H2(g)": 100, "SiH3CH3(g)": -55, "CH3(g)": 33, "C2H2(g)": 6.5, "SiF2(g)": 4.0, "C2H4(g)": 2.4, "SiHF3(g)": 0.28}, "left_after_its_purge": {"Si*": 12, "CH*": 2.2, "H*": 1.9, "CH3*": 1.5}, "change_in_solids": {"WSi2(s)": 19, "W(s)": -19}}]}, "simulated_window_up_to_400_°C": {"rev-vdW-DF2": "325 to 375 °C", "r²SCAN+rVV10": "375 to 400 °C", "optB88-vdW": "325 to 400 °C", "RPBE": "none", "agreement": "The functionals disagree on whether there is one.", "rev-vdW-DF2, if every adsorbate crowds every other": "none", "rev-vdW-DF2, if a metal atom can join or leave the film with one halogen, as at a kink": "325 to 375 °C", "solids_within_a_cycle": "At 350 °C rev-vdW-DF2 favours solid SiC after SiH3CH3, by 0.68 eV an atom. The model keeps such atoms on top, for another dose to remove, so a real film may be less pure, or that solid.", "self-limited growth, without the window's other conditions": {"rev-vdW-DF2": "200 to 400 °C", "r²SCAN+rVV10": "225 to 400 °C", "optB88-vdW": "200 to 400 °C", "RPBE": "400 °C"}}}